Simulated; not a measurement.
{"formula": "LiHgNpO5", "space_group": "C2/c", "property": "band gap", "method": {"name": "HSE06, without phonons or spin–orbit coupling, but for the values that name the coupling", "program": "dft", "known_error": "In our three tests on gaps that end in an empty f level, HSE06 without spin–orbit coupling lay 0 to 1.1 eV above the measured optical gap."}, "notes": ["The change that spin–orbit coupling makes to the gap is from HSE06 made self-consistent with it.", "Coordinates of k are in the reciprocal axes of the conventional cell."], "structure": {"cell": {"a": 6.449, "b": 10.279, "c": 7.726, "beta": 112}, "sites": [["Li", "4e", 0, 0.0372, 0.25], ["Hg", "4e", 0, 0.4315, 0.25], ["Np", "4c", 0.25, 0.25, 0], ["O", "4e", 0, 0.6835, 0.25], ["O", "8f", 0.0416, 0.1669, 0.0672], ["O", "8f", 0.2312, 0.4285, 0.1346]], "relaxed_in": "r²SCAN", "starting_structure": "a calculated one from the Alexandria database"}, "values": {"band_gap_eV": 2.67, "gap_type": "direct", "valence_top_at": "zone-boundary point k = (0, 1, 0)", "conduction_bottom_at": "zone-boundary point k = (0, 1, 0)", "least_direct_gap_eV": 2.67, "band_gap_with_spin_orbit_eV": 2.28, "least_direct_gap_with_spin_orbit_eV": 2.28}, "ground_state": {"method": "r²SCAN", "program": "dft", "energy_above_hull_meV_per_atom": 34, "band_gap_eV": 1.2, "band_gap_with_spin_orbit_eV": 0.83, "magnetic_order": "none"}, "notes_on_the_results": {"notes": ["The conduction bands are as low at Γ, to within 0.01 eV."]}, "run_times": {"this_property": ["HSE06 single point with band energies, 2 runs (16 atoms): 39 s (3×3×3 k-mesh, bands at 1 k-point) and 2.9 min (63 k-points, bands at 6 k-points) on 16 vCPUs.", "HSE06+SOC single point with band energies (16 atoms, 3×3×3 k-mesh, bands at 1 k-point): 7.5 min on 16 vCPUs (Intel Xeon).", "Together these used 3.0 vCPU-hours."]}}